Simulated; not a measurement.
{"formula": "AgGaS2", "space_group": "I-42d", "property": "the elastic constants, and the bulk, shear and Young's moduli", "method": {"name": "small strains, starting from the crystal as relaxed in r²SCAN+rVV10", "program": "our DFT code", "run_in": "r²SCAN+rVV10", "as_run": ["Our DFT code strained the relaxed crystal, in r²SCAN+rVV10."], "in_general": "The cell is strained slightly along each independent direction, its atoms are relaxed, and the elastic constants are read from the stresses, in the ground state's own method and magnetic order. The moduli are Hill's means for a dense polycrystal at 0 K. They say how a perfect crystal gives at first, and nothing of when it yields or breaks. Our DFT code, VASP or ABINIT gives the forces and stresses, and our own scripts fit the constants to them. Outside our DFT code they also relax the atoms, and they correct VASP's stress for its cutoff."}, "notes": ["Our DFT code strained the relaxed crystal, in r²SCAN+rVV10."], "structure": {"cell": {"a": 5.736, "c": 10.312}, "sites": [["Ag", "4a", 0, 0, 0], ["Ga", "4b", 0, 0, 0.5], ["S", "8d", 0.2883, 0.25, 0.125]], "relaxed_in": "r²SCAN+rVV10", "starting_structure": "a measured one from the Crystallography Open Database"}, "values": {"bulk_modulus_in_GPa": 72, "shear_modulus_in_GPa": 18, "Young's_modulus_in_GPa": 50}, "notes_on_the_results": {"notes": ["Elastic constants in GPa (atoms relaxed under strains of about 1%, x along a and y in the plane of a and b): C₁₁ = 93.3, C₁₂ = 64.4, C₁₃ = 63.2, C₃₃ = 80.7, C₄₄ = 19.5, C₆₆ = 32.5.", "A polycrystal, by Hill's mean: bulk modulus 71.8 GPa, shear modulus 18.2 GPa, Young's modulus 50.4 GPa, Poisson's ratio 0.38."]}, "run_times": {"this_calculation": ["Our DFT code, r²SCAN+rVV10 relaxation in a fixed cell for the elastic constants, 4 runs (8 atoms, 5×5×5 k-mesh): from 27 s (5 steps) to 2.1 min (7 steps) on 16 vCPUs (Intel Xeon), summing to 5.6 min.", "Our DFT code, r²SCAN+rVV10 relaxation in a fixed cell for the elastic constants (8 atoms, 5×5×5 k-mesh, 2 steps): 2.1 min on 4 vCPUs (Intel Xeon).", "Together these used 98 vCPU-minutes."]}}